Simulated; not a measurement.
{"material": "amorphous SiO₂/largely crystalline HfO₂ with an oxide layer of P", "family": "dipole layers between amorphous silica and largely crystalline hafnia", "design": {"dopant": "P", "codopant": null, "share": 50}, "added_cations_1e14_per_cm2": {"P": 7.26}, "method": "Learned potentials made this structure. NEP89 quenched the two films, and PET-MAD relaxed them, and then, with every mass set to 25 u, melted the middle of the stack at 5000 K, held it at 3200 K for 4.5 ps, cooled it to 1400 K in 9 ps and then to 100 K, and relaxed it. r²SCAN at 500 eV (PAW, Γ point, dipole correction) then relaxed it for up to 12 steps, towards 0.12 eV/Å. Atoms tagged 0 stayed where the potentials put them, and those tagged 2 moved as one body. The undoped stacks' and crystalline oxides' values were calculated beforehand in the DFT code, with the same PAW files. A threshold shift is the vacuum step of a blank, which is the same stack with a layer of HfO₂, less this stack's. In trials with P alone, no chain of bonds joined the silica to the hafnia in 3 of 16 cells. The shift of such a cell is that of two separate faces with the oxide between them, and not of a bonded gate stack.", "check_against_measurements": "This method missed its check: for six elements, differences between mean shifts were 0.32 V off, where 0.25 was allowed and predicting no change gives 0.44. That supports a large change's direction, and not its size. The other quantities are unchecked. No measured shift was compared for P.", "limits": "There is no silicon channel, gate metal or fixed charge, and the layer was put at the interface by hand. The potentials have no explicit long-range electrostatics. PET-MAD's energies favour large dipoles more than r²SCAN's do, so it probably exaggerates differences between layers. The slab's free faces can set its gap. The melt's height is fixed by an assumed volume for each oxide, which the added thickness mostly repeats.", "note": "This is one small glass. Its step scatters from glass to glass by 0.6 to 1.2 V, depending on the layer, so only the mean of many is a prediction. A state's shares are as the DFT code divides it among the atoms, and another division would give other shares.", "zero_of_the_shifts": "The blank only adds HfO₂ to HfO₂, which should shift nothing, yet its vacuum step lies 0.26 ± 0.05 V from that of the stack with no layer, for an unknown cause. So the zero of these shifts is unsure by about that much, and those from the blank were mostly more negative than the measured ones.", "threshold_shift_of_all_cells_V": {"mean": -0.386, "standard_error": 0.126, "cells": 123, "mean_from_the_stack_with_no_layer": -0.117}, "r2SCAN": {"vacuum_step_hafnia_less_silica_eV": 0.113, "slab_gap_eV": 4.024, "highest_filled_state_shares": {"O": 0.96, "Si": 0.0, "Hf": 0.04, "P": 0.0}, "lowest_empty_state_shares": {"O": 0.68, "Si": 0.32, "Hf": 0.0, "P": 0.0}, "threshold_shift_V": -1.935, "largest_force_left_eV_per_angstrom": 0.853, "dopants": {"P": {"effective_coordination_number": 3.88, "oxygen_bond_angstrom": 1.535, "share_of_its_oxygens_on_Si": 0.14, "share_of_its_oxygens_on_Hf": 0.64}}, "Si_O_Si_bridges": 46, "oxygens_on_one_Si": 4, "O_O_bonds": 0}, "structure_from_the_learned_potentials": {"cell_angstrom": [10.5, 10.5, 30.0], "elements": "O O Si O O O O O O Si Si Si Si O O Si O Si O O O Si Si O O Si O O Si O O O O Si O Si Si O O Si O O O O O O O O Si O O O Si O O O O Si Si Si Si O Si Si O O O O O Si O O Hf O O Hf O Hf Hf O O O Hf Hf O O Hf O Hf O Hf O O O Hf O Hf O O O O O Hf O O O O O O O O O O O O O O O O Hf O O Hf Hf O O O Hf O O Hf Hf O O O Hf O O Hf Hf O Hf Hf Hf O P O O O O O O P P O O O O O P O O O O P O P O O P O P", "tags": "1100100101001000111011101110101010011110011010010110010101100001001110102121212121212111222222121111122122221112111121111112112222112222122121221111111111111111111111111111", "positions_angstrom": [[10.435, 2.248, 12.559], [4.286, 8.486, 9.725], [0.344, 5.976, 6.014], [9.718, 9.804, 5.203], [4.672, 0.728, 12.59], [4.152, 6.838, 7.701], [7.251, 0.693, 5.087], [0.747, 2.506, 10.219], [0.529, 8.757, 7.321], [7.874, 0.149, 10.887], [0.458, 9.596, 8.693], [3.5, 6.407, 6.274], [5.558, 4.403, 11.697], [6.832, 5.11, 6.564], [0.654, 3.058, 7.746], [5.507, 4.121, 6.432], [6.967, 10.407, 9.566], [9.459, 8.272, 11.024], [7.918, 5.489, 8.979], [6.113, 8.684, 7.706], [2.995, 0.161, 10.538], [4.362, 3.103, 9.247], [8.298, 5.329, 10.544], [4.323, 5.068, 5.817], [0.144, 8.432, 12.118], [1.448, 8.952, 12.899], [4.703, 5.289, 12.772], [5.189, 3.599, 7.94], [1.309, 2.086, 8.79], [5.562, 2.706, 5.56], [5.946, 3.05, 12.521], [8.28, 10.356, 7.29], [6.381, 3.732, 19.457], [6.818, 10.139, 7.973], [4.544, 0.043, 5.17], [1.383, 1.692, 12.993], [3.795, 1.271, 11.347], [6.897, 5.226, 11.356], [9.721, 9.027, 9.585], [5.759, 1.071, 5.724], [3.595, 9.379, 7.321], [2.488, 5.425, 14.012], [4.826, 1.874, 10.232], [9.48, 6.137, 6.944], [2.633, 2.175, 12.058], [8.721, 3.647, 7.294], [3.735, 7.748, 5.312], [1.669, 8.862, 9.516], [0.486, 8.895, 5.687], [9.04, 1.232, 10.519], [9.099, 6.692, 10.943], [1.92, 6.02, 6.492], [4.563, 8.34, 8.125], [9.125, 3.954, 10.869], [1.916, 9.595, 5.242], [4.594, 4.289, 10.377], [0.292, 7.362, 5.118], [2.95, 9.059, 10.442], [6.041, 1.502, 12.988], [8.717, 0.44, 5.819], [3.476, 9.358, 5.693], [0.119, 4.393, 5.535], [10.071, 3.192, 6.529], [9.871, 2.523, 11.051], [9.642, 1.796, 5.817], [0.574, 0.648, 8.317], [2.726, 8.532, 11.968], [1.389, 0.07, 13.124], [7.216, 0.854, 12.162], [8.234, 5.179, 7.431], [8.232, 9.193, 11.523], [5.866, 0.78, 7.32], [6.589, 5.998, 23.387], [3.532, 2.162, 18.253], [4.84, 7.111, 23.096], [5.844, 7.236, 15.507], [6.588, 4.625, 24.859], [1.178, 4.925, 20.726], [1.342, 3.334, 24.487], [2.849, 3.706, 16.345], [3.091, 4.625, 24.857], [6.662, 0.725, 21.254], [8.341, 8.584, 24.482], [10.155, 6.893, 17.552], [1.343, 9.84, 22.9], [4.893, 10.468, 19.157], [4.972, 4.885, 20.654], [8.579, 2.517, 18.858], [3.089, 5.998, 23.384], [3.09, 9.875, 24.859], [10.09, 0.751, 23.382], [10.09, 4.628, 24.859], [3.091, 2.184, 24.913], [6.591, 7.434, 24.911], [1.288, 9.736, 20.751], [1.342, 4.589, 22.903], [8.409, 6.707, 20.588], [0.723, 3.105, 20.426], [2.983, 0.449, 21.302], [7.546, 4.384, 17.428], [2.165, 8.113, 20.218], [8.339, 4.589, 22.904], [8.341, 3.334, 24.486], [9.759, 8.592, 20.733], [10.09, 2.186, 24.911], [3.09, 7.434, 24.909], [4.84, 1.863, 23.096], [10.09, 7.437, 24.91], [1.181, 2.955, 17.889], [9.621, 5.374, 16.435], [4.265, 3.05, 20.709], [8.339, 9.839, 22.899], [5.391, 10.401, 16.614], [8.643, 7.072, 18.683], [1.536, 8.22, 14.369], [9.492, 8.755, 16.826], [8.34, 7.114, 23.095], [6.29, 7.766, 17.257], [4.799, 6.67, 19.405], [3.408, 0.131, 17.635], [1.629, 0.265, 18.979], [10.063, 0.629, 20.858], [2.842, 6.941, 18.837], [6.59, 0.748, 23.386], [3.043, 4.612, 18.646], [10.146, 5.983, 21.352], [10.09, 9.877, 24.852], [1.342, 8.584, 24.483], [4.84, 9.836, 22.902], [1.342, 1.866, 23.096], [8.274, 9.935, 20.731], [0.04, 1.782, 19.139], [4.841, 4.587, 22.901], [6.591, 2.184, 24.912], [6.591, 9.875, 24.858], [4.841, 8.582, 24.485], [3.716, 8.603, 18.099], [8.34, 1.865, 23.095], [3.09, 0.748, 23.387], [5.659, 8.496, 18.922], [1.34, 7.114, 23.094], [4.747, 1.205, 20.735], [10.089, 6.0, 23.387], [4.841, 3.333, 24.485], [2.887, 2.53, 8.784], [2.993, 2.628, 15.213], [0.912, 6.082, 18.939], [2.226, 9.691, 16.231], [7.942, 9.904, 18.571], [7.861, 0.042, 16.122], [3.05, 5.655, 21.118], [3.512, 1.361, 15.764], [6.408, 10.384, 15.513], [3.886, 5.022, 14.082], [6.995, 8.38, 20.495], [8.643, 4.797, 19.711], [3.982, 3.365, 14.256], [7.431, 5.994, 15.492], [4.781, 5.511, 15.216], [2.648, 3.348, 17.905], [9.845, 0.622, 17.501], [3.832, 7.938, 15.368], [1.66, 2.408, 14.468], [6.286, 1.128, 14.579], [2.39, 8.277, 15.693], [6.398, 9.081, 14.708], [7.797, 3.838, 18.915], [6.637, 5.849, 21.286], [8.295, 3.61, 15.118], [8.824, 10.043, 17.307], [1.766, 7.293, 16.748], [8.238, 4.764, 16.008]]}, "structure_after_r2SCAN": {"cell_angstrom": [10.5, 10.5, 30.0], "elements": "O O Si O O O O O O Si Si Si Si O O Si O Si O O O Si Si O O Si O O Si O O O O Si O Si Si O O Si O O O O O O O O Si O O O Si O O O O Si Si Si Si O Si Si O O O O O Si O O Hf O O Hf O Hf Hf O O O Hf Hf O O Hf O Hf O Hf O O O Hf O Hf O O O O O Hf O O O O O O O O O O O O O O O O Hf O O Hf Hf O O O Hf O O Hf Hf O O O Hf O O Hf Hf O Hf Hf Hf O P O O O O O O P P O O O O O P O O O O P O P O O P O P", "tags": "1100100101001000111011101110101010011110011010010110010101100001001110102121212121212111222222121111122122221112111121111112112222112222122121221111111111111111111111111111", "positions_angstrom": [[10.355, 2.528, 12.53], [4.266, 8.529, 9.723], [0.344, 5.976, 6.014], [9.718, 9.804, 5.203], [4.521, 0.963, 12.652], [4.152, 6.838, 7.701], [7.251, 0.693, 5.087], [0.639, 2.541, 10.181], [0.529, 8.757, 7.321], [7.746, 0.314, 10.913], [0.458, 9.596, 8.693], [3.5, 6.407, 6.274], [5.428, 4.632, 11.619], [6.832, 5.11, 6.564], [0.654, 3.058, 7.746], [5.507, 4.121, 6.432], [6.916, 10.468, 9.558], [9.369, 8.427, 11.014], [7.896, 5.583, 8.937], [6.113, 8.684, 7.706], [3.02, 0.267, 10.487], [4.318, 3.178, 9.24], [8.221, 5.486, 10.518], [4.323, 5.068, 5.817], [0.094, 8.608, 12.038], [1.351, 9.223, 12.812], [4.597, 5.631, 12.591], [5.189, 3.599, 7.94], [1.283, 2.09, 8.803], [5.562, 2.706, 5.56], [5.784, 3.301, 12.48], [8.28, 10.356, 7.29], [5.918, 5.023, 19.112], [6.818, 10.139, 7.973], [4.544, 0.043, 5.17], [1.324, 1.965, 12.886], [3.724, 1.426, 11.327], [6.795, 5.39, 11.257], [9.674, 9.107, 9.553], [5.759, 1.071, 5.724], [3.595, 9.379, 7.321], [2.197, 5.805, 13.431], [4.818, 1.993, 10.247], [9.48, 6.137, 6.944], [2.565, 2.41, 11.915], [8.721, 3.647, 7.294], [3.735, 7.748, 5.312], [1.67, 8.915, 9.53], [0.486, 8.895, 5.687], [8.884, 1.418, 10.546], [8.977, 6.859, 10.933], [1.92, 6.02, 6.492], [4.563, 8.34, 8.125], [9.068, 4.127, 10.81], [1.916, 9.595, 5.242], [4.483, 4.426, 10.295], [0.292, 7.362, 5.118], [2.952, 9.159, 10.448], [5.891, 1.773, 12.982], [8.717, 0.44, 5.819], [3.476, 9.358, 5.693], [0.119, 4.393, 5.535], [10.071, 3.192, 6.529], [9.776, 2.688, 11.023], [9.642, 1.796, 5.817], [0.574, 0.648, 8.317], [2.687, 8.725, 11.995], [1.293, 0.348, 12.88], [7.013, 1.02, 12.151], [8.234, 5.179, 7.431], [8.179, 9.382, 11.543], [5.866, 0.78, 7.32], [6.058, 7.182, 23.202], [2.755, 3.144, 18.221], [4.309, 8.296, 22.911], [5.441, 7.894, 15.32], [6.056, 5.81, 24.674], [0.6, 5.976, 20.605], [0.81, 4.519, 24.302], [2.282, 4.338, 16.07], [2.56, 5.81, 24.673], [6.14, 1.837, 21.046], [7.809, 9.769, 24.298], [9.846, 7.928, 17.418], [0.811, 11.024, 22.716], [4.299, 11.557, 18.914], [4.56, 6.004, 20.456], [8.064, 3.65, 18.699], [2.558, 7.182, 23.2], [2.558, 11.06, 24.674], [9.559, 1.936, 23.198], [9.559, 5.812, 24.675], [2.559, 3.369, 24.729], [6.059, 8.619, 24.727], [0.675, 10.776, 20.655], [0.81, 5.774, 22.719], [7.934, 7.901, 20.326], [0.163, 4.158, 20.271], [2.419, 1.599, 21.105], [7.215, 5.39, 17.077], [1.628, 9.232, 20.046], [7.807, 5.774, 22.72], [7.809, 4.518, 24.302], [9.239, 9.731, 20.686], [9.559, 3.371, 24.726], [2.558, 8.618, 24.725], [4.309, 3.047, 22.912], [9.559, 8.622, 24.726], [0.561, 4.252, 17.775], [9.215, 6.579, 16.14], [3.925, 4.146, 20.471], [7.807, 11.024, 22.714], [5.679, 10.896, 16.79], [8.305, 8.328, 18.437], [1.288, 8.731, 14.356], [9.821, 9.951, 16.944], [7.808, 8.298, 22.911], [5.763, 8.209, 17.122], [4.36, 7.761, 19.291], [2.64, 1.071, 17.694], [0.947, 1.258, 18.841], [9.54, 1.801, 20.767], [2.392, 7.913, 18.811], [6.058, 1.933, 23.202], [2.673, 5.682, 18.167], [9.604, 7.121, 21.166], [9.558, 11.062, 24.668], [0.81, 9.769, 24.298], [4.308, 11.02, 22.717], [0.81, 3.05, 22.912], [7.785, 11.145, 20.534], [-0.536, 2.897, 18.965], [4.31, 5.772, 22.717], [6.06, 3.369, 24.728], [6.059, 11.06, 24.673], [4.309, 9.766, 24.301], [3.226, 9.597, 17.959], [7.808, 3.05, 22.911], [2.558, 1.933, 23.203], [5.183, 9.514, 18.493], [0.808, 8.299, 22.91], [4.208, 2.262, 20.529], [9.558, 7.184, 23.203], [4.31, 4.518, 24.3], [2.854, 2.566, 8.801], [2.807, 3.188, 15.174], [0.463, 7.068, 18.84], [1.846, 10.548, 16.02], [8.239, 11.326, 18.434], [7.977, 0.64, 15.851], [2.52, 6.714, 20.792], [3.46, 2.109, 15.96], [6.464, 10.92, 15.518], [3.582, 5.528, 13.785], [6.554, 9.605, 20.016], [8.203, 6.01, 19.363], [3.775, 3.919, 14.202], [7.031, 6.714, 14.995], [4.25, 6.258, 14.936], [2.065, 4.39, 17.69], [9.779, 2.021, 16.911], [3.566, 8.838, 15.306], [1.631, 2.628, 14.356], [6.134, 1.647, 14.597], [2.113, 9.096, 15.651], [6.323, 9.66, 14.666], [7.347, 5.015, 18.615], [6.186, 7.046, 21.089], [8.307, 4.502, 14.936], [9.002, 11.233, 17.096], [1.521, 8.135, 16.728], [7.996, 5.71, 15.69]]}, "run_times": ["melt and quench of 2 cells with the learned potential PET-MAD, 64 runs (172 atoms): 2,562 to 6,478 s each on 4 vCPUs (AMD EPYC, Intel Xeon).", "r²SCAN relaxation, 127 runs (172 atoms): 106 to 929 s each on 16 vCPUs (AMD EPYC, Intel Xeon).", "HSE06 single point, 4 runs (172 atoms): 365 to 768 s each on 16 vCPUs (AMD EPYC, Intel Xeon)."]}